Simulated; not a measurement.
{"formula": "Ca2MnWO6", "space_group": "R3", "property": "Bader charges", "method": {"name": "r²SCAN+U (U = 1.7 eV on Mn and 3 eV on W), with Bader's analysis of the density", "program": "our DFT code", "known_error": "In our tests on over 100 crystals, our DFT code's and VASP's mean charges of an element differed by 0.01 e in the median, and by about 0.3 e at most, in perchlorates, where our DFT code's match a calculation with all the electrons."}, "notes": ["A Bader charge is not an oxidation state: in a salt it's usually smaller, and in an alloy it also counts how the atoms share the space.", "Our own script averages the atoms' charges, and gives any maximum of the density on a bond between two like atoms of a non-metal or metalloid to those atoms.", "The values leave out spin–orbit coupling.", "The remaining notes are on the crystal's structure and ground state.", "In our tests on oxides of divalent Mn or Ni, the gap in r²SCAN with a U was mostly too narrow, by up to 1.8 eV.", "With spin–orbit coupling a gap in r²SCAN+U is usually too narrow, so it needn't be nearer the real one than the gap without.", "r²SCAN+U can choose the wrong magnetic order, or give one to a crystal that really has none."], "caution": "The crystal's structure or ground state is in some doubt; see the notes after the results.", "values": {"mean_charges_e": {"Ca": 1.61, "Mn": 1.57, "W": 3.17, "O": -1.33}, "mean_basin_volumes_Å3": {"Ca": 11.9, "Mn": 9.7, "W": 8.5, "O": 13.6}}, "structure": {"cell": {"a": 5.558, "c": 13.85}, "sites": [["Ca", "3a", 0, 0, 0], ["Ca", "3a", 0, 0, 0.4999], ["Mn", "3a", 0, 0, 0.2327], ["W", "3a", 0, 0, 0.7256], ["O", "9b", 0.0129, 0.418, 0.4625], ["O", "9b", 0.0888, 0.7211, 0.3035]], "relaxed_in": "r²SCAN+U (U = 1.7 eV on Mn and 3 eV on W)", "starting_structure": "a calculated one from the Materials Project"}, "ground_state": {"method": "r²SCAN+U", "program": "our DFT code", "energy_above_hull_meV_per_atom": 25, "magnetic_order": "antiferromagnetic"}, "notes_on_the_results": {"notes": ["The remaining notes are on the crystal's structure and ground state.", "The crystal lies 25 meV per atom above another structure of this formula, one from the Materials Project in space group P2_1/c."]}, "run_times": {"this_property": ["Our DFT code, r²SCAN+U single point with Bader charges (20 atoms, 200 k-points, spin-polarised): 1.8 min on 16 vCPUs (AMD EPYC)."]}}